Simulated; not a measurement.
{"formula": "YFe6Sn6", "space_group": "Immm", "property": "relaxed structure and formation energy", "method": {"name": "r²SCAN", "program": "dft", "known_error": "On magnetic metals in our tests, it missed measured formation enthalpies by 0.08 eV per atom and volumes by 2% on average. Its competing phases and elements may have used any of our builds. Put on one zero, their energies agreed within 0.13 meV per atom in nine of ten, but about one magnetic run in fifty ended in another state."}, "notes": ["A learned potential took the relaxation's first steps, and DFT finished it. No distortion of lower symmetry was looked for, except any that an order of spins or orbitals brings, so the crystal may be unstable against one.", "The values with spin–orbit coupling rest on a further run, with no atom moved and the spins started along c. All the others leave it out.", "The hull is built from a list of measured and predicted phases of these elements, in the same method. Most of those were relaxed by a learned potential and then loosely by DFT, which in a few left the potential's cell as it was.", "In our tests the cohesive energies of 22 transition metals missed by 0.4 eV per atom on average, and a compound carries its elements' errors in proportion.", "The states at the Fermi level are averaged over about 0.1 eV.", "A label such as Y1 counts that element's sites, in the structure's order.", "The formation energy is relative to hcp Y (ferromagnetic in r²SCAN, unlike the real metal; the moments lower that metal by about 40 meV per Y atom), ferromagnetic bcc Fe and grey Sn.", "r²SCAN puts the magnetic metals Cr, Fe and Co too low in energy beside many of their compounds, so one that has been made can seem unstable, most of all where that element is among its competing phases. In our tests, the formation energies of CoSb, Co₂P, Zr₂Co, HfCo₂, FeGe, FeSi and Cr₃Si lay about 0.1 to 0.2 eV per atom above measured ones, but those of Pt's alloys with Cr or Fe (CrPt₃, FePt, FePt₃ and Fe₃Pt) lay about as far below. r²SCAN puts grey tin, the reference for Sn, about 0.1 eV per atom too far below white tin, the metal (against the real difference in Mehl et al., arXiv:2010.07168). So a metal's formation energy can be about 0.1 eV too high for each Sn atom, as our fit to measured intermetallics also finds, with a wide scatter. That changes its energy above the hull only where elemental Sn is a competing phase.", "r²SCAN can give a metal moments that are too large, or that the real one lacks, and can choose the wrong order."], "caution": "Some of these results are doubtful; see the notes after them.", "structure": {"cell": {"a": 5.421, "b": 8.966, "c": 28.097}, "sites": [["Y", "2a", 0, 0, 0], ["Y", "4j", 0.5, 0, 0.1696], ["Fe", "4h", 0, 0.2539, 0.5], ["Fe", "8k", 0.25, 0.25, 0.25], ["Fe", "8l", 0, 0.2472, 0.1668], ["Fe", "16o", 0.2495, 0.2469, 0.0833], ["Sn", "4g", 0, 0.3361, 0], ["Sn", "4i", 0, 0, 0.1121], ["Sn", "4i", 0, 0, 0.2242], ["Sn", "4i", 0, 0, 0.4448], ["Sn", "4j", 0.5, 0, 0.0563], ["Sn", "4j", 0.5, 0, 0.2807], ["Sn", "4j", 0.5, 0, 0.3904], ["Sn", "8l", 0, 0.1634, 0.3338]], "relaxed_in": "r²SCAN", "before_relaxation": {"source": "a calculated one from the Materials Project", "space_group": "Immm", "cell": {"a": 5.402, "b": 8.994, "c": 28.251}, "sites": [["Y", "2a", 0, 0, 0], ["Y", "4j", 0.5, 0, 0.1683], ["Fe", "4h", 0, 0.2542, 0.5], ["Fe", "8k", 0.25, 0.25, 0.25], ["Fe", "8l", 0, 0.2478, 0.1665], ["Fe", "16o", 0.2496, 0.2469, 0.0836], ["Sn", "4g", 0, 0.3358, 0], ["Sn", "4i", 0, 0, 0.1122], ["Sn", "4i", 0, 0, 0.2235], ["Sn", "4i", 0, 0, 0.4449], ["Sn", "4j", 0.5, 0, 0.056], ["Sn", "4j", 0.5, 0, 0.28], ["Sn", "4j", 0.5, 0, 0.3898], ["Sn", "8l", 0, 0.1634, 0.3335]]}}, "values": {"formation_energy_eV_per_atom": -0.078, "energy_above_hull_meV_per_atom": 70, "cohesive_energy_eV_per_atom": 4.05, "band_gap_eV": 0.0, "states_at_fermi_level_per_eV_per_atom": 0.38, "unenhanced_sommerfeld_coefficient_mJ_per_K2_per_mol_of_atoms": 0.89, "density_g_per_cm3": 8.29, "volume_Å3_per_atom": 17.51, "magnetic_order": "antiferromagnetic", "kind_of_order_is_decided_in_this_method": false, "net_moment_μB_per_formula_unit": 0.0, "formation_energy_with_spin_orbit_eV_per_atom": -0.077, "band_gap_with_spin_orbit_eV": 0.0, "states_at_fermi_level_with_spin_orbit_per_eV_per_atom": 0.38, "dimensions_of_bonding": 3, "is_polar": false, "nearest_neighbours_Å": {"Fe–Fe": 2.7, "Fe–Sn": 2.7, "Y–Sn": 3.01}, "neighbours": {"Y1 and Y2": "8 Sn at 3.01 to 3.18 Å and 12 Fe at 3.46 to 3.55 Å", "Fe1, Fe2, Fe3 and Fe4": "4 Fe at 2.70 to 2.72 Å, 6 Sn at 2.70 to 2.83 Å and 2 Y at 3.46 to 3.55 Å", "Sn1 and Sn8": "6 Fe at 2.81 to 2.83 Å, 7 Sn (1 at 2.93 to 2.94 and 6 at 3.41 to 3.47 Å) and 1 Y at 3.01 to 3.02 Å", "Sn2 and Sn5": "6 Fe at 2.70 to 2.72 Å, 3 Sn at 3.13 to 3.17 Å and 3 Y at 3.14 to 3.18 Å", "Sn3": "6 Fe (4 at 2.72 and 2 at 2.74 Å), 2 Y at 3.11 Å and 5 Sn (2 at 3.14, 1 at 3.15 and 2 at 3.41 Å)", "Sn4 and Sn7": "6 Fe at 2.74 to 2.78 Å and 9 Sn at 3.08 to 3.47 Å", "Sn6": "6 Fe (2 at 2.70 and 4 at 2.76 Å), 7 Sn (1 at 3.08, 2 at 3.14 and 4 at 3.42 Å) and 1 Y at 3.12 Å"}, "lowest_mixture_of_other_formulas": [{"formula": "Fe", "share_of_atoms": 0.462}, {"formula": "Y2Sn5", "space_group": "Pmmn", "share_of_atoms": 0.269, "formation_energy_eV_per_atom": -0.549, "structure_is_by_analogy": true}, {"formula": "Sn", "share_of_atoms": 0.269}], "energy_above_that_mixture_meV_per_atom": 70}, "measured": ["Measured on YFe6Sn6 (Cmcm): volume 17.15 Å³/atom (diffraction)."], "notes_on_the_results": {"notes": ["Another structure of this formula, one built by analogy with a form of YMn₆Sn₆, in space group P6/mmm, lies 1 meV per atom above the crystal, which counts as a tie, and has nearly the same volume.", "The relaxed crystal is itself among the listed phases, one from the Materials Project, and the Materials Project or the COD lists a sample in its space group.", "The magnetic order is undecided, since the lowest states are too close to rank with confidence."]}, "run_times": {"relaxation_and_ground_state": ["The learned potential PET-OMat, first guess at the structure, which DFT may not use (39 atoms): 7 s on 4 vCPUs (Intel Xeon).", "r²SCAN single point, 11 runs: from 49 s (39 atoms, 64 k-points, light settings) to 9.6 min (39 atoms, 64 k-points, spin-polarised, light settings) on 4 vCPUs, summing to 41 min.", "r²SCAN single point, 11 runs (spin-polarised): from 3 s (39 atoms, 64 k-points, light settings) to 9 s (78 atoms, 100 k-points) on one H100 GPU, summing to 58 s.", "r²SCAN single point, 7 runs (spin-polarised, light settings): from 21 s (39 atoms, 64 k-points) to 3.0 min (78 atoms, 32 k-points) on 16 vCPUs, summing to 12 min.", "r²SCAN relaxation, 3 runs (spin-polarised): from 6 s (39 atoms, 60 k-points, 5 steps) to 9 s (78 atoms, 30 k-points, 5 steps) on one H100 GPU, summing to 21 s.", "r²SCAN single point with band energies (78 atoms, 100 k-points, bands at 54 k-points, spin-polarised): 15 s on one H100 GPU.", "r²SCAN single point with density of states (78 atoms, 18 k-points, 144-point k-mesh for the density of states, spin-polarised): 4.2 min on 16 vCPUs (Intel Xeon).", "r²SCAN+SOC single point with density of states (78 atoms, 18 k-points, 144-point k-mesh for the density of states): 2.4 h on 32 vCPUs (AMD EPYC).", "Together these used 83 vCPU-hours and 94 s of an H100."]}}